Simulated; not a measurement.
{"what": "The passage of one Ir atom through monolayer 1H-MoSe₂ with no defect.", "series": ["Metals through monolayer 1H-MoSe₂ with no defect (the metal changes)", "Ir through openings in monolayer 1H-MoSe₂ (the opening changes)", "Ir through sheets with no defect (the sheet changes)"], "method": "Plane-wave PAW DFT in our DFT code, with a smooth cutoff about 570 eV, Gaussian smearing of 0.01 eV, a dipole correction and a search for lower electronic states at each minimum and top. Structures, and every value that names no other method, are from r²SCAN+rVV10 on Γ alone, at its own lattice constant. The values of HSE06+rVV10, rev-vdW-DF2, RPBE are single points at those structures, and not their own minima or saddles. HSE06's rVV10 has our DFT code's own fitted damping. RPBE has no dispersion. Each value under energies includes the change that r²SCAN+rVV10 gave on a Γ-centred 3×3 k-mesh. The periodic cell is neutral, with one guest, and the sheet free-standing, with no substrate, metal film or field. Energies are static, with no zero-point or thermal terms, and with collinear spin and no spin–orbit coupling.", "search": "The learned potential PET-MAD-S 1.6 proposed the structures: it dropped the atom on up to ten spots of each face (or of one, where they're alike) and put it at 16 random places in the sheet, all within 2.5 Å of the cell's middle, and relaxed 12 ways through, of which 3 had their minima relaxed in DFT. The minima and tops given here were then relaxed in r²SCAN+rVV10, with every atom free and the cell fixed, the tops by a climbing elastic band. The atom was also dropped on any of the usual sites that those lacked in r²SCAN+rVV10 itself. The path is the lowest over all those hops, which may be joined through copies by symmetry. Hops that looked far lower than the highest weren't climbed. No path was tried on which the atom stays behind in place of one of the sheet's, so a lower route may exist.", "lab_check": "The barriers are unchecked, as we found no measured one for a metal's passage through a known opening. Against related measurements, mostly on supported sheets or bulk crystals, r²SCAN+rVV10 missed two of our marks. Taking a top under the free atom's energy plus 0.3 eV as passable, it gave 4 of 5 reported outcomes (3 of them inferred with DFT's help), but not the only one that was blocked, Au at bilayer silica. For K on graphene it gave a binding 46% (0.46 eV) stronger, and a height just over 7% lower, than those on graphite, against marks of 25% and 7%. It met our marks on 6 bond lengths in graphene's holes (1.2% off on average; 4 are EXAFS fits of N-doped carbon powders) and on adatoms' sites and magnetism (5 of 6 right, but not Co's site).", "known_errors": "The search can miss a lower path or minimum. A second one, with other random starts and twice the effort, moved 5 of 58 random cases' barriers by over 0.1 eV: one down by 0.4 eV (53%), and four up by 8 to 14%. Another learned potential led DFT to a barrier over 0.1 eV lower in 2 of 27 (by 4 to 5%), and to such a deeper minimum in 1 of 28 (by 7% of its binding). Cells about twice as large moved 10 barriers by 0.05 eV on average (1.5% of their mean, but 45% of the smallest), and their binding energies by up to 7%, though the cases that depend most on the k-mesh weren't among them. In 4 cases VASP, on the same structures, differed by up to 0.02 eV in the barrier (at most 8%) and up to 0.13 eV in the binding energy (29% of that one).", "definitions": "A minimum counts if the guest has pulled none of the sheet's atoms from its place, or else only where no other was found. A landing is the lowest such one that an atom dropped from that side relaxed into, which can lie within the sheet, or at which the proposed paths stopped at over 2.2 Å from the middle on that side, if the way from there has the same top. A barrier is the path's top over that landing, so it leaves out the energy to get away again afterwards. The binding energy is the free atom's and the empty sheet's, less that of the deepest minimum that counts, which needn't lie on the path. A height is over the sheet's middle plane, as that lies about the atom. The solid metal is fcc Ir.", "empty_sheet": {"cell": "Mo27Se54", "unstrained_lattice_constant_A": 3.304, "faces_are_alike": true, "widest_straight_channel_radius_to_the_nuclei_A": 1.91, "cell_moment_muB": {"r²SCAN+rVV10": 0.0, "HSE06+rVV10": 0.0, "rev-vdW-DF2": 0.0, "RPBE": 0.0}, "highest_filled_and_lowest_empty_level_from_the_upper_vacuum_eV": {"r²SCAN+rVV10": [-5.58, -4.01], "HSE06+rVV10": [-5.81, -3.87]}}, "free_atom_moment_muB": {"r²SCAN+rVV10": 3.0, "HSE06+rVV10": 3.0, "rev-vdW-DF2": 3.0, "RPBE": 3.0}, "energies": {"barrier_from_above_eV": {"r²SCAN+rVV10": 1.09, "HSE06+rVV10": 0.76, "rev-vdW-DF2": 1.1, "RPBE": 1.48}, "binding_energy_eV": {"r²SCAN+rVV10": 2.97, "HSE06+rVV10": 2.86, "rev-vdW-DF2": 3.2, "RPBE": 1.99}, "top_over_the_free_atom_eV": {"r²SCAN+rVV10": -1.81, "HSE06+rVV10": -2.04, "rev-vdW-DF2": -2.05, "RPBE": -0.71}, "top_over_the_deepest_minimum_eV": {"r²SCAN+rVV10": 1.16, "HSE06+rVV10": 0.82, "rev-vdW-DF2": 1.15, "RPBE": 1.28}, "deepest_minimum_over_the_solid_metal_eV": {"r²SCAN+rVV10": 4.61}, "top_over_the_solid_metal_eV": {"r²SCAN+rVV10": 5.77}}, "agreement": {"barrier_from_above": "The 4 functionals span 0.72 eV (66% of r²SCAN+rVV10's value), and agree on the sign.", "binding_energy": "The 4 functionals span 1.21 eV (41% of r²SCAN+rVV10's value), and agree on the sign.", "top_over_the_free_atom": "The 4 functionals span 1.34 eV (74% of r²SCAN+rVV10's value), and agree on the sign."}, "rates": {"about": "log₁₀ of the passages a second of an atom at the upper landing, by Arrhenius's law with an assumed, and not calculated, attempt frequency of 10¹³ per second. It leaves out getting away on the far side, and the atom's leaving by easier ways.", "at_100_C": {"r²SCAN+rVV10": -1.7, "HSE06+rVV10": 2.7, "rev-vdW-DF2": -1.9, "RPBE": -7.0, "spread_in_decades": 9.7}, "at_400_C": {"r²SCAN+rVV10": 4.8, "HSE06+rVV10": 7.3, "rev-vdW-DF2": 4.8, "RPBE": 1.9, "spread_in_decades": 5.4}}, "landing_from_above": {"height_A": 2.71, "nearest_neighbours_A": {"Se": [2.33, 2.33, 2.34], "Mo": [2.71]}, "guest_hirshfeld_moment_muB": 0.56, "guest_bader_charge_e": -0.07, "largest_move_of_a_sheet_atom_A": 0.26, "cell_moment_muB": {"r²SCAN+rVV10": 1.0, "HSE06+rVV10": 1.0, "rev-vdW-DF2": 1.0, "RPBE": 1.0}, "highest_filled_and_lowest_empty_level_from_the_upper_vacuum_eV": {"r²SCAN+rVV10": [-5.06, -4.72], "HSE06+rVV10": [-5.35, -4.4]}}, "deepest_minimum": {"height_A": 1.34, "nearest_neighbours_A": {"Mo": [2.22, 2.8, 2.8], "Se": [2.35, 2.35, 2.67]}, "guest_hirshfeld_moment_muB": 0.24, "guest_bader_charge_e": -0.33, "sheet_bonds_opened": ["Mo–Se from 2.53 to 3.47 Å", "Mo–Se from 2.53 to 3.47 Å"], "largest_move_of_a_sheet_atom_A": 0.78, "cell_moment_muB": {"r²SCAN+rVV10": 1.0, "HSE06+rVV10": 1.0, "rev-vdW-DF2": 1.0, "RPBE": 1.0}, "highest_filled_and_lowest_empty_level_from_the_upper_vacuum_eV": {"r²SCAN+rVV10": [-5.2, -4.64], "HSE06+rVV10": [-5.52, -4.48]}}, "top_of_the_path": {"height_A": 0.41, "nearest_neighbours_A": {"Se": [2.38, 2.4, 2.47], "Mo": [2.42, 2.75, 2.89]}, "guest_hirshfeld_moment_muB": 0.21, "guest_bader_charge_e": -0.21, "sheet_bonds_opened": ["Mo–Se from 2.53 to 4.54 Å", "Mo–Se from 2.53 to 3.82 Å"], "sheet_bonds_made": ["Mo–Se from 4.16 to 2.65 Å", "Mo–Se from 4.16 to 2.66 Å"], "largest_move_of_a_sheet_atom_A": 1.6, "cell_moment_muB": {"r²SCAN+rVV10": 1.0, "HSE06+rVV10": 1.0, "rev-vdW-DF2": 1.0, "RPBE": 1.0}, "highest_filled_and_lowest_empty_level_from_the_upper_vacuum_eV": {"r²SCAN+rVV10": [-4.82, -4.48], "HSE06+rVV10": [-5.1, -4.35]}, "energy_of_bending_the_sheet_alone_eV": 5.53}, "path": {"about": "From above to below, in r²SCAN+rVV10, without the finer mesh. Energies count from the landing from above, and the images' include the smearing's entropy.", "steps": [{"minimum_eV": 0.0, "height_A": 2.71, "nearest_neighbours_A": {"Se": [2.33, 2.33, 2.34], "Mo": [2.71]}}, {"hop": "a copy of another by symmetry", "top_eV": 0.92, "images_height_A": [2.71, 2.46, 2.02, 1.75, 1.23, 0.67], "images_eV": [0.0, 0.3, 0.47, 0.82, 0.92, 0.39], "images_cell_moment_muB": [1.0, 1.0, 1.0, 1.0, 1.0, 1.0]}, {"minimum_eV": 0.39, "height_A": 0.67, "nearest_neighbours_A": {"Mo": [2.32, 2.89, 2.89], "Se": [2.4, 2.42, 2.5, 2.5]}}, {"hop": "a copy of another by symmetry", "top_eV": 1.05, "images_height_A": [0.67, 0.62, 0.41, 0.15, -0.0], "images_eV": [0.39, 0.39, 1.05, 0.27, 0.07], "images_cell_moment_muB": [1.0, 1.0, 1.0, 1.0, 1.0]}, {"minimum_eV": 0.07, "height_A": 0.0, "nearest_neighbours_A": {"Mo": [2.38, 2.68, 2.68], "Se": [2.4, 2.4, 2.53, 2.53]}}, {"hop": "climbed", "top_eV": 1.05, "images_height_A": [0.0, -0.15, -0.41, -0.62, -0.67], "images_eV": [0.07, 0.27, 1.05, 0.39, 0.39], "images_cell_moment_muB": [1.0, 1.0, 1.0, 1.0, 1.0]}, {"minimum_eV": 0.39, "height_A": -0.67, "nearest_neighbours_A": {"Mo": [2.32, 2.89, 2.89], "Se": [2.4, 2.42, 2.5, 2.5]}}, {"hop": "climbed", "top_eV": 0.92, "images_height_A": [-0.67, -1.23, -1.75, -2.02, -2.46, -2.71], "images_eV": [0.39, 0.92, 0.82, 0.47, 0.3, 0.0], "images_cell_moment_muB": [1.0, 1.0, 1.0, 1.0, 1.0, 1.0]}, {"minimum_eV": 0.0, "height_A": -2.71, "nearest_neighbours_A": {"Se": [2.33, 2.33, 2.34], "Mo": [2.71]}}], "higher_paths_tops_eV": [1.29, 1.29, 1.29]}, "structures": {"about": "Cartesian positions in Å, from r²SCAN+rVV10, of the guest and of 24 of the sheet's atoms about its way.", "cell": [[14.866, 8.583, 0.0], [-14.866, 8.583, 0.0], [0.0, 0.0, 17.0]], "empty": ["Mo 3.30 1.91 0.00", "Se -3.30 3.81 1.66", "Se -3.30 3.81 -1.66", "Mo 0.00 1.91 0.00", "Se 1.65 0.95 1.66", "Se 1.65 0.95 -1.66", "Mo -1.65 4.77 0.00", "Se 0.00 3.81 1.66", "Se 0.00 3.81 -1.66", "Mo 1.65 4.77 0.00", "Se 3.30 3.81 1.66", "Se 3.30 3.81 -1.66", "Mo 0.00 -3.81 0.00", "Mo -1.65 -0.95 0.00", "Se 0.00 -1.91 1.66", "Se 0.00 -1.91 -1.66", "Mo 1.65 -0.95 0.00", "Se 3.30 -1.91 1.66", "Se 3.30 -1.91 -1.66", "Se -3.30 -1.91 1.66", "Se -3.30 -1.91 -1.66", "Mo -3.30 1.91 0.00", "Se -1.65 0.95 1.66", "Se -1.65 0.95 -1.66"], "landing_from_above": ["Ir -0.01 1.90 2.81", "Mo 3.33 1.95 0.03", "Se -3.32 3.82 1.68", "Se -3.29 3.81 -1.64", "Mo -0.02 1.90 0.10", "Se 1.84 0.88 1.82", "Se 1.61 0.98 -1.57", "Mo -1.67 4.77 0.04", "Se 0.03 4.02 1.82", "Se 0.01 3.77 -1.57", "Mo 1.70 4.77 0.03", "Se 3.34 3.84 1.69", "Se 3.31 3.82 -1.65", "Mo 0.00 -3.82 0.00", "Mo -1.66 -0.98 0.02", "Se -0.01 -1.93 1.68", "Se 0.00 -1.89 -1.64", "Mo 1.64 -0.97 0.04", "Se 3.32 -1.94 1.66", "Se 3.29 -1.89 -1.65", "Se -3.33 -1.95 1.65", "Se -3.30 -1.90 -1.67", "Mo -3.33 1.91 0.03", "Se -1.83 0.85 1.78", "Se -1.63 0.97 -1.59"], "deepest_minimum": ["Ir 0.00 0.66 1.52", "Mo 3.39 1.91 0.08", "Se -3.31 3.88 1.63", "Se -3.31 3.77 -1.67", "Mo 0.00 2.15 -0.13", "Se 2.27 0.78 2.10", "Se 1.70 0.92 -1.50", "Mo -1.65 4.82 -0.07", "Se 0.00 3.94 1.60", "Se 0.00 4.00 -1.86", "Mo 1.65 4.82 -0.07", "Se 3.31 3.88 1.63", "Se 3.31 3.77 -1.67", "Mo 0.00 -3.82 0.09", "Mo -1.85 -1.02 0.26", "Se 0.00 -1.99 1.85", "Se 0.00 -1.80 -1.38", "Mo 1.85 -1.02 0.26", "Se 3.50 -2.05 1.78", "Se 3.30 -1.90 -1.60", "Se -3.50 -2.05 1.78", "Se -3.30 -1.90 -1.60", "Mo -3.40 1.91 0.08", "Se -2.27 0.78 2.10", "Se -1.70 0.92 -1.50"], "top_of_the_path": ["Ir 0.27 1.07 0.49", "Mo 3.39 1.84 0.14", "Se -3.18 3.80 1.47", "Se -3.24 3.80 -1.71", "Mo -1.37 2.73 -0.16", "Se 2.05 0.67 2.01", "Se 1.71 0.85 -1.42", "Mo -1.58 5.23 -0.09", "Se -0.04 3.98 1.59", "Se -0.01 4.04 -1.79", "Mo 1.69 4.83 -0.03", "Se 3.27 3.82 1.69", "Se 3.29 3.72 -1.60", "Mo 0.04 -3.83 0.05", "Mo -1.70 -1.00 0.05", "Se 0.04 -1.95 1.72", "Se 0.11 -1.88 -1.53", "Mo 1.93 -1.10 0.17", "Se 3.52 -2.09 1.79", "Se 3.41 -1.97 -1.63", "Se -3.36 -1.95 1.67", "Se -3.30 -1.95 -1.65", "Mo -3.64 1.69 -0.10", "Se -1.85 0.87 1.74", "Se -1.85 0.82 -1.73"]}, "run_times": ["relaxation with r²SCAN+rVV10 in our DFT code (3 atoms): 7 s on 8 vCPUs (AMD EPYC).", "starting structures, relaxed by the learned potential PET-MAD-S 1.6 (81 atoms): 41 s on 4 vCPUs (AMD EPYC).", "r²SCAN+rVV10 relaxations in our DFT code, with searches for lower electronic states, 9 runs (81 to 82 atoms): 140 to 1,244 s each on 16 vCPUs (AMD EPYC).", "a search for resting places and paths, by the learned potential PET-MAD-S 1.6 (82 atoms): 2,035 s on 8 vCPUs (AMD EPYC).", "r²SCAN+rVV10 climbing elastic band in our DFT code, with a search for lower electronic states at its top, 5 runs (82 atoms): 1,610 to 2,325 s each on 16 vCPUs (AMD EPYC).", "single points in our DFT code, with searches for lower electronic states, by r²SCAN+rVV10, rev-vdW-DF2, RPBE, 5 runs (1 to 82 atoms): 139 to 1,706 s each on 16 vCPUs (AMD EPYC).", "HSE06+rVV10 single point in our DFT code, started from r²SCAN+rVV10's, with searches for lower electronic states, 5 runs (1 to 82 atoms): 32 to 94 s each on one H200.", "single points in our DFT code, with searches for lower electronic states, by r²SCAN+rVV10 (81 atoms): 455 s on 16 vCPUs (AMD EPYC).", "r²SCAN+rVV10 relaxation of the solid metal in our DFT code (1 atoms): 9 s on 8 vCPUs (AMD EPYC)."]}